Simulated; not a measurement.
{"formula": "RhPtZn", "space_group": "Cm", "property": "electric field gradients and quadrupole couplings", "method": {"name": "r²SCAN", "program": "dft", "known_error": "These runs use's own PAW data, which differ from the ground state's."}, "notes": ["The gradients are for atoms at rest. Vzz is the tensor's principal value of largest size. A coupling is the size of eQVzz/h, for the isotope's tabulated quadrupole moment Q (Stone, IAEA, INDC(NDS)-0833, 2021). A site's number counts its element's sites in the structure's order.", "Spin–orbit coupling is left out, which can move the gradients at and beside Pt. In our tests it moved some heavy elements' by next to nothing, and Bi's in Bi₂Se₃ by over half."], "caution": "Some of these results are doubtful; see the notes after them.", "structure": {"cell": {"a": 14.029, "b": 2.749, "c": 4.635, "beta": 108.21}, "sites": [["Rh", "2a", 0, 0, 0], ["Rh", "2a", 0.3329, 0, 0.7005], ["Pt", "2a", 0.5001, 0, 0.5007], ["Pt", "2a", 0.6742, 0, 0.3216], ["Zn", "2a", 0.1637, 0, 0.8194], ["Zn", "2a", 0.8392, 0, 0.1914]], "relaxed_in": "r²SCAN", "starting_structure": "a calculated one from the Alexandria database"}, "values": {"sites": {"Rh1": {"Vzz_1e21_V_per_m2": 7.11, "asymmetry": 0.37}, "Rh2": {"Vzz_1e21_V_per_m2": -6.35, "asymmetry": 0.39}, "Pt1": {"Vzz_1e21_V_per_m2": 5.62, "asymmetry": 0.76, "Vzz_axis": "at 33° to its shortest bond (to Zn)"}, "Pt2": {"Vzz_1e21_V_per_m2": 6.49, "asymmetry": 0.04, "Vzz_axis": "along c"}, "Zn1": {"Vzz_1e21_V_per_m2": 4.28, "asymmetry": 0.98, "isotope": "67Zn", "quadrupole_coupling_size_MHz": 12.6, "highest_NQR_line_MHz": 3.35}, "Zn2": {"Vzz_1e21_V_per_m2": -4.02, "asymmetry": 0.97, "isotope": "67Zn", "quadrupole_coupling_size_MHz": 11.8, "highest_NQR_line_MHz": 3.15}}}, "ground_state": {"method": "r²SCAN", "program": "dft", "energy_above_hull_meV_per_atom": 78, "magnetic_order": "none"}, "notes_on_the_results": {"notes": ["At Pt1, a coarser mesh of k-points changes the gradient by 11%.", "By Löwdin's projections in the DFT code, Pt1's d orbitals hold 9.08 electrons, and dxy + dx²−y² − (dxz + dyz)/2 − dz² is −0.17, with z along the axis of Vzz; Pt2's d orbitals hold 9.13 electrons, and dxy + dx²−y² − (dxz + dyz)/2 − dz² is −0.18, with z along the axis of Vzz. These counts move charge from anions to cations, so they compare only between sites with like neighbours, and to about 0.03 electron. A positive imbalance makes Vzz more positive, but uneven p orbitals, which aren't counted, often outweigh it.", "The gradient at Pt1 and Pt2 is what is left of large parts that cancel.", "At Rh1, Rh2, Zn1 and Zn2, a coarser mesh of k-points may change the gradient by up to a quarter, or by 0.04 × 10²¹ V/m² where it is small.", "We haven't compared a gradient at Pt1 and Pt2 with measurement, so the known error doesn't cover it.", "Where the asymmetry is near 1, Vzz's sign and axis say little."]}, "run_times": {"this_property": ["r²SCAN single point with electric field gradients (6 atoms, 4,500 k-points): 79 s on 16 vCPUs (Intel Xeon).", "r²SCAN single point with electric field gradients on a coarser k-mesh as a check (6 atoms, 2,304 k-points): 2.6 min on 4 vCPUs (Intel Xeon).", "r²SCAN single point (6 atoms, 972 k-points): 97 s on 4 vCPUs (Intel Xeon).", "Together these used 38 vCPU-minutes."]}}